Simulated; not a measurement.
{"property": "migration barrier of a dopant or an impurity", "host": "Al2O3", "host_structure": "corundum", "guest": "Sn", "defect": "interstitial Sn", "charge": 4, "unpaired_electrons": 0, "choice_of_charge": "A rough first look in r²SCAN tried the charges +4, +2 and 0. This one was taken as the lowest of those over part of the gap. It needn't be the stable one at a given Fermi level.", "definition": "The highest point of the lowest path that was found on which the guest can travel without end in at least one direction, counted from the defect's lowest form (a form is a relaxed local minimum), at a fixed charge and spin. As for diffusion in equilibrium, the path needn't pass through that form, though a guest that starts there has to get out of it first. The guest may take a host atom's site while that atom stays beside it (within 3.3 Å for the lowest form, unless the path has a lower one, and about 4.7 Å on the way, or 0.3 Å more in the larger cell). It leaves out the energy to form the defect, and any trapping at others.", "method": "Plane-wave PAW DFT in our DFT code, on the host's r²SCAN lattice, with the supercell fixed and all atoms free. Forms were relaxed from many starts and joined by climbing-image elastic bands, in r²SCAN at 420 eV, in 80 sites with one mean-value k-point. The search then went on from its low forms and hops in 270 sites with the Γ point. In all it took 158 relaxations and 140 bands in r²SCAN. r²SCAN's barrier is from single points on the deciding structures, at 520 eV with one mean-value k-point. HSE06's adds to each of those the change from r²SCAN to HSE06 in the 80-site cell, where both relaxed the forms and the bands. HSE06 had no search of its own. The barrier has no spin polarisation. Single points at 420 eV, with the searches' k-points, then tested the lowest form and the highest saddle against r²SCAN's triplet and, if that lay under 2.5 eV above, against a start with opposite spins. Warnings about magnetism can come from those. A charged cell has a uniform background, and no correction, which would nearly cancel in a barrier. There is no zero-point, thermal, spin–orbit or added dispersion term.", "known_errors": "Against measured barriers of interstitials, r²SCAN missed 13 in covalent semiconductors, mostly silicon, by 0.11 eV on average (at worst 0.75 too low); 5 of H, Li and He in TiO₂, SnO₂ and In₂O₃ by 0.42 eV on average (at worst 1.15 too low); and 10 loosely measured ones, most in nitrides, by 0.43 eV on average (at worst 1.15 too low). HSE06 did about as well. None was of a halogen or in HfO₂, ZrO₂ or Al₂O₃, and a measured barrier can include trapping or be along a harder direction. The search can miss a lower form or path. A second one, with other random starts and twice the effort, moved 3 of 97 barriers by over 0.1 eV. VASP, on the same structures, came within 0.02 eV of 18 r²SCAN barriers of closed-shell defects in hosts with a gap, on average, and 0.11 at worst.", "doubts": ["Some of these results are doubtful; see the notes after them."], "migration_barrier_eV": {"r2SCAN": 3.87, "HSE06": 3.8}, "r2SCAN_barrier_is_for_travel": "in all three dimensions", "directions": {"about": "These are r²SCAN's as relaxed, and those by extent count from form A. Directions and planes are in the conventional cell, and stand for their equivalents, which together may span more dimensions than one path does. All but the lowest had a lighter search, and so are upper bounds.", "r2SCAN_barriers_by_extent_of_travel_eV": {"in all three dimensions": 3.87}}, "path": {"about": "Structures and energies here are r²SCAN's as relaxed, before the final single points, and energies count from form A. A letter stands for all of a form's copies by symmetry, and a hop may be taken either way. Up to five of the lowest forms are listed, with those on the path. Other atoms than those named may lie well off their sites.", "forms": {"A": {"r2SCAN_energy_eV": 0.0, "is": "Sn on a site of Al, with a displaced Al atom 2.9 Å from it. Nearest to the guest are 6 O at 1.93 to 2.18 Å."}, "B": {"r2SCAN_energy_eV": 0.45, "is": "Sn on a site of Al, with a displaced Al atom 2.9 Å from it. Nearest to the guest are 6 O at 1.96 to 2.10 Å."}, "C": {"r2SCAN_energy_eV": 0.75, "is": "Sn 0.7 Å from a site of Al, with a displaced Al atom 2.6 Å from it. Nearest to the guest are 3 O at 1.90 Å and 3 O at 2.21 Å."}, "D": {"r2SCAN_energy_eV": 1.09, "is": "Sn on a site of Al, with a displaced Al atom 2.9 Å from it. Nearest to the guest are 6 O at 1.93 to 2.20 Å."}, "E": {"r2SCAN_energy_eV": 1.19, "is": "Sn on a site of Al, with a displaced Al atom 2.9 Å from it. Nearest to the guest are 6 O at 1.92 to 2.17 Å."}, "F": {"r2SCAN_energy_eV": 2.56, "is": "Sn 0.4 Å from a site of Al, with a displaced Al atom 2.4 Å from it. Nearest to the guest are 6 O at 1.92 to 2.12 Å."}}, "hops": [{"hop": 1, "between": ["C", "F"], "largest_moves": "Al by 1.6 Å and Al by 1.1 Å", "r2SCAN_energies_along_it_eV": [0.75, 1.34, 1.6, 2.14, 3.0, 2.72, 2.56]}, {"hop": 2, "between": ["F", "F"], "largest_moves": "Sn by 2.4 Å", "r2SCAN_energies_along_it_eV": [2.56, 2.84, 3.44, 3.83, 3.87, 3.83, 3.44, 2.84, 2.56], "is_the_highest": true}], "a_sequence_of_hops_that_repeats": [1, 2, 1, 1, 2, 1], "at_the_highest_saddle": "Nearest to the guest are 2 O at 1.84 Å and 4 O at 2.14 to 2.21 Å.", "r2SCAN_top_of_the_lowest_path_found_that_passes_through_A_as_relaxed_eV": 3.89}, "r2SCAN_as_relaxed_by_sites_in_the_supercell_eV": {"80": 4.07, "270": 3.87, "80, for the larger cell's form and saddle": 4.07}, "structures": {"about": "The cells are the host's r²SCAN ones. The atoms are those within 4.5 Å of the guest, in Å from it, as r²SCAN relaxed them. The saddle needn't lie beside the lowest form.", "space_group": "R-3c (167)", "conventional_cell_ang": [[4.759, 0.0, 0.0], [-2.379, 4.121, 0.0], [0.0, 0.0, 12.995]], "supercell_ang": [[-7.138, -12.364, 0.0], [-7.138, 12.364, 0.0], [0.0, -8.242, -12.995]], "lowest_form": ["Sn 0.00 0.00 0.00", "O 0.83 -1.54 -0.81", "O -1.77 0.24 -0.81", "O 0.84 1.65 -0.80", "O -0.71 -1.21 1.46", "O 1.49 0.14 1.44", "O -0.75 1.54 1.35", "Al 0.02 -2.80 0.57", "Al 0.04 0.02 2.87", "Al 0.00 2.92 0.31", "Al 2.52 1.46 0.59", "Al -2.52 1.49 0.57", "O -1.43 -2.63 -0.75", "O 3.06 0.23 -0.76", "Al -2.42 -1.34 -1.66", "Al 2.46 -1.31 -1.67", "O -1.51 2.82 -0.75", "O -0.91 -1.27 -2.90", "O 1.63 0.01 -2.90", "Al 0.02 -2.70 -2.13", "O -0.77 1.57 -3.00", "O 1.66 -2.77 1.40", "Al -0.01 2.88 -2.03", "O 1.52 2.88 1.37", "Al -2.41 -1.30 2.27", "O -3.28 0.09 1.40", "Al 2.43 -1.32 2.26", "Al 2.44 1.48 -2.16", "Al -2.45 1.43 -2.19", "Al 0.00 0.07 -3.82", "Al 0.01 2.85 2.63", "O -1.63 0.01 3.55", "O 0.96 -1.32 3.59", "O 0.72 1.54 3.64", "O 0.74 -3.96 -0.76", "O -3.82 1.50 -0.78", "O 3.10 2.73 -0.76", "O 1.67 -2.55 -2.96", "O -3.13 -0.05 -2.97", "O -4.03 -1.39 -0.78", "O 3.33 -2.67 -0.78", "O 0.74 4.21 -0.76", "O -3.10 -2.77 1.39", "O 1.48 2.82 -3.03", "O -0.93 -4.07 1.41", "O 4.04 -1.16 1.38", "O -0.78 4.16 1.38"], "highest_saddle": ["Sn 0.00 0.00 0.00", "O -0.93 -0.02 1.59", "O 0.93 0.01 -1.59", "O 1.36 1.25 1.07", "O -1.36 -1.25 -1.07", "O -1.41 1.32 -1.07", "O 1.41 -1.32 1.06", "Al 0.07 1.53 -2.16", "Al -0.07 -1.53 2.15", "Al -0.13 1.48 2.53", "Al 0.13 -1.49 -2.53", "O -0.80 2.63 1.25", "O 0.80 -2.64 -1.25", "Al 2.43 0.02 1.97", "Al -2.43 -0.03 -1.97", "O 0.93 2.77 -1.22", "O -0.93 -2.78 1.21", "Al -2.63 0.02 2.04", "Al 2.63 -0.02 -2.04", "O 0.79 -0.11 3.30", "O -0.79 0.10 -3.30", "Al 2.29 2.69 0.21", "Al -2.29 -2.70 -0.21", "Al -2.30 2.76 0.31", "Al 2.30 -2.76 -0.31", "O 3.10 1.48 -1.13", "O -3.10 -1.49 1.13", "O -3.29 1.38 1.08", "O 3.30 -1.39 -1.08", "O 1.56 1.42 -3.36", "O -1.56 -1.42 3.36", "O -1.74 1.25 3.40", "O 1.74 -1.25 -3.40", "O 4.01 0.09 1.07", "O -4.01 -0.10 -1.07", "O -0.73 2.74 -3.24", "O 0.73 -2.75 3.24", "O -1.62 3.96 -1.09", "O 0.73 2.85 3.29", "O 1.62 -3.96 1.09", "O -0.73 -2.86 -3.29", "Al -2.45 2.82 -2.44", "Al 2.45 -2.83 2.43", "Al 2.44 2.85 -2.46", "Al -2.44 -2.86 2.46"]}, "notes_on_the_results": {"doubts": ["1 of the search's elastic bands or relaxations gave no result, which could hide a lower path.", "In r²SCAN a form with the displaced host atom further from the guest, or the host further rearranged, lies up to 0.4 eV below the lowest compact form. It isn't the zero here, so the barrier may be too low by that much, or the defect may break up before it travels."]}, "warnings_in_any_run_including_those_set_aside": {"cutoff_below_recommended": "The cutoff of 420 eV is below the recommended 500 eV.", "neb_end_point": "The last end point is at least 1.530 eV higher than another geometry on the same side of the energy maximum, so the barrier from this end point is underestimated."}, "run_times": ["a first look at one charge, with several r²SCAN relaxations side by side, in our DFT code (81 atoms): 65 s on 16 vCPUs (AMD EPYC).", "a stretch of the search, which is many r²SCAN relaxations and elastic bands, in our DFT code, 3 runs (81 to 271 atoms): 1,733 to 4,613 s each on 16 vCPUs (AMD EPYC).", "r²SCAN single point, in our DFT code, 2 runs (81 atoms): 9 to 15 s each on 16 vCPUs (AMD EPYC).", "r²SCAN single point, at the higher cutoff and on the finer mesh, in our DFT code, 2 runs (271 atoms): 45 to 51 s each on 16 vCPUs (AMD EPYC).", "relaxations in r²SCAN and then in HSE06, in our DFT code (81 atoms): 47 s on 16 vCPUs (AMD EPYC).", "elastic bands in r²SCAN and then in HSE06, with their ends' relaxations, in our DFT code (81 atoms): 337 s on 16 vCPUs (AMD EPYC).", "HSE06 single point, in our DFT code (81 atoms): 37 s on 16 vCPUs (AMD EPYC).", "r²SCAN single points that test a closed shell against spin-polarised states, in our DFT code, 3 runs (81 to 271 atoms): 36 to 105 s each on 16 vCPUs (AMD EPYC)."]}